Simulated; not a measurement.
{"formula": "Ni3GeSe2S2", "space_group": "C2", "property": "magnetic ground state among collinear orders", "method": {"name": "r²SCAN", "program": "dft", "known_error": "On insulators without a U in our tests, it told rightly whether a magnet has a net moment or is an antiferromagnet in 124 of 135, missed measured ordered moments by 0.4 μB on average, and gave an order to 9 of 22 that really have none. Its competing phases and elements may have used any of our builds. Put on one zero, their energies agreed within 0.13 meV per atom in nine of ten, but about one magnetic run in fifty ended in another state."}, "notes": ["The moments are spins alone, and a site's is that within a sphere whose radius is about 0.4 of its atom's shortest bond.", "A label such as Ni1 counts that element's sites, in the structure's order.", "r²SCAN's large moments can open a gap in a chalcogenide or pnictide of Fe, Co or Ni that is really a metal, as FeSe is, though a real gap may also be over twice as wide."], "caution": "Some of these results are doubtful; see the notes after them.", "values": {"magnetic_order": "antiferromagnetic", "kind_of_order_is_decided_in_this_method": true, "net_moment_μB_per_formula_unit": 0.0, "site_moments_μB": {"Ni1": [0.98, -0.98], "Ni2": [0.9, -0.9], "Se": [0.06, -0.06], "S": [0.08, -0.08]}, "list_of_orders": [{"order": "the ground state's order (spins opposed in none of the Ni2–Ni2 pairs at 3.48 Å, none of the Ni1–Ni2 pairs at 3.52 Å and all at 3.99 Å)", "energy_meV_per_magnetic_atom": -34}, {"order": "parallel spins", "energy_meV_per_magnetic_atom": 0}, {"order": "spins opposed in all of the Ni2–Ni2 pairs at 3.48 Å, none of the Ni1–Ni2 pairs at 3.52 Å and none at 3.99 Å", "energy_meV_per_magnetic_atom": 4.1}]}, "structure": {"cell": {"a": 11.891, "b": 5.171, "c": 5.372, "beta": 115.61}, "sites": [["Ni", "2a", 0, 0, 0], ["Ni", "4c", 0.2483, 0.4447, 0.2158], ["Ge", "2b", 0, 0.4591, 0.5], ["Se", "4c", 0.1311, 0.7249, 0.3631], ["S", "4c", 0.1257, 0.2086, 0.8657]], "relaxed_in": "r²SCAN", "starting_structure": "a calculated one from the Open Quantum Materials Database"}, "ground_state": {"method": "r²SCAN", "program": "dft", "energy_above_hull_meV_per_atom": 84}, "notes_on_the_results": {"notes": ["By their coarse meshes of k-points, the list's energies can be several meV off.", "Spins are parallel out to 3.92 Å, and opposed in all of the Ni1–Ni2 pairs at 3.99 Å and in all of the Ni2–Ni2 pairs at 3.99 Å. The spins form (001) layers 1.1 to 2.8 Å apart, three up and three down.", "This is the lowest state found from 17 collinear starts. The list's distances and energies, per Ni, are from rougher runs with fewer k-points, on one structure close to the final one. With the two compared states relaxed and with the full k-points, this state lies 29 meV per Ni below parallel spins. The list leaves out further states, from +20 up.", "Parallel spins gain 13.5 meV per Ni over the state without moments, to which they first led, when they are relaxed from the opposed order's symmetrised structure and larger moments. That shifts atoms by up to 0.12 Å, and the gain includes any tilts or other moves that come with it. The comparison of the orders is with that state."]}}